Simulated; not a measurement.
{"formula": "Ba20Ta8O39", "space_group": "C2", "property": "relaxed structure and formation energy", "method": {"name": "r²SCAN", "program": "dft", "known_error": "On oxides and halides in our tests, it missed measured formation enthalpies by 0.07 eV per atom and volumes by 1% on average. Its competing phases and elements may have used any of our builds. Put on one zero, their energies agreed within 0.13 meV per atom in nine of ten, but about one magnetic run in fifty ended in another state."}, "notes": ["A learned potential took the relaxation's first steps, and DFT finished it. No distortion of lower symmetry was looked for, except any that an order of spins or orbitals brings, so the crystal may be unstable against one.", "The values with spin–orbit coupling rest on a further run, with no atom moved and the spins started along c. All the others leave it out.", "The hull is built from a list of measured and predicted phases of these elements, in the same method. Most of those were relaxed by a learned potential and then loosely by DFT, which in a few left the potential's cell as it was.", "In our tests the cohesive energies of 22 transition metals missed by 0.4 eV per atom on average, and a compound carries its elements' errors in proportion.", "The states at the Fermi level are averaged over about 0.1 eV.", "A label such as Ba1 counts that element's sites, in the structure's order.", "The formation energy is relative to bcc Ba, bcc Ta and O₂ molecules.", "Our list of phases has no other structure of this formula, so none was compared.", "Without a U, r²SCAN can turn an insulating oxide or halide with moments into a metal.", "r²SCAN can give a metal moments that are too large, or that the real one lacks, and can choose the wrong order."], "values": {"formation_energy_eV_per_atom": -3.136, "energy_above_hull_meV_per_atom": 10, "cohesive_energy_eV_per_atom": 6.35, "band_gap_eV": 0.0, "states_at_fermi_level_per_eV_per_atom": 0.06, "unenhanced_sommerfeld_coefficient_mJ_per_K2_per_mol_of_atoms": 0.15, "density_g_per_cm3": 7.05, "volume_Å3_per_atom": 16.95, "magnetic_order": "antiferromagnetic", "kind_of_order_is_decided_in_this_method": true, "net_moment_μB_per_formula_unit": 0.0, "formation_energy_with_spin_orbit_eV_per_atom": -3.135, "band_gap_with_spin_orbit_eV": 0.0, "states_at_fermi_level_with_spin_orbit_per_eV_per_atom": 0.06, "dimensions_of_bonding": 3, "is_polar": true, "nearest_neighbours_Å": {"Ta–O": 1.89, "Ba–O": 2.53}, "neighbours": {"Ba1": "10 O at 2.73 to 3.23 Å [1 more O at 3.74 Å]", "Ba2 and Ba4": "10 O (7 at 2.72 to 2.90 and 3 at 3.32 to 3.43 Å) [1 more O at 3.94 to 3.97 Å]", "Ba3, Ba5 and Ba8": "6 O at 2.53 to 2.83 Å [more O from 3.70 Å]", "Ba6, Ba9 and Ba10": "9 O (7 at 2.68 to 2.91 and 2 at 3.64 to 3.69 Å), 3 Ta at 3.48 to 3.72 Å and 3 Ba at 3.55 to 3.65 Å [more O from 4.28 Å]", "Ba7": "12 O at 2.88 to 3.09 Å [BaO₁₂ cuboctahedron]", "Ta1 and Ta3": "5 O at 1.89 to 1.99 Å [TaO₅ trigonal bipyramid]", "Ta2": "6 O (2 at 2.08, 2 at 2.09 and 2 at 2.11 Å) [TaO₆ octahedron, angles 85 to 95°]", "Ta4": "6 O at 1.96 to 2.10 Å [TaO₆ octahedron]", "Ta5": "6 O at 1.99 to 2.02 Å [TaO₆ octahedron]", "O1, O6, O14 and O19": "1 Ta at 1.93 to 2.02 Å and 4 Ba at 2.56 to 2.90 Å", "O2 and O18": "1 Ta at 1.96 to 1.99 Å and 5 Ba (1 at 2.53 and 4 at 2.84 to 3.23 Å)", "O3, O4, O9 and O11": "1 Ta at 1.89 to 1.99 Å and 5 Ba (3 at 2.64 to 2.78 and 2 at 3.64 to 3.74 Å)", "O5, O10, O12 and O16": "1 Ta at 1.99 to 2.01 Å and 5 Ba (4 at 2.54 to 2.91 and 1 at 3.32 to 3.34 Å)", "O7, O8 and O13": "2 Ta at 2.08 to 2.11 Å (177 to 180° apart) and 4 Ba at 2.79 to 3.09 Å", "O15 and O20": "1 Ta at 1.99 Å and 4 Ba (3 at 2.61 to 2.70 and 1 at 3.66 to 3.67 Å)", "O17": "1 Ta at 1.97 Å and 5 Ba at 2.56 to 3.20 Å"}, "shortest_distances_of_other_pairs_Å": {"Ba–Ta": 3.29}, "lowest_mixture_of_other_formulas": [{"formula": "Ba4Ta2O9", "space_group": "P6_3/m", "share_of_atoms": 0.851, "formation_energy_eV_per_atom": -3.232, "structure_is_from": "the Materials Project"}, {"formula": "BaO", "space_group": "Fm-3m", "share_of_atoms": 0.143, "formation_energy_eV_per_atom": -2.759, "structure_is_from": "the Materials Project"}, {"formula": "Ta", "space_group": "P-42_1m", "share_of_atoms": 0.006, "formation_energy_eV_per_atom": -0.01, "lies_below_the_elements_reference": true, "structure_is_from": "the Materials Project"}], "energy_above_that_mixture_meV_per_atom": 10}, "structure": {"cell": {"a": 10.736, "b": 6.029, "c": 35.146, "beta": 93.52}, "sites": [["Ba", "4c", 0.0109, 0.0063, 0.5937], ["Ba", "4c", 0.044, 0.5069, 0.1195], ["Ba", "4c", 0.0593, 0.4966, 0.2256], ["Ba", "4c", 0.113, 0.0036, 0.8292], ["Ba", "4c", 0.1276, 0.9948, 0.9354], ["Ba", "4c", 0.1384, 0.5038, 0.3361], ["Ba", "4c", 0.1718, 0.506, 0.5352], ["Ba", "4c", 0.1894, 0.5, 0.6444], ["Ba", "4c", 0.203, 0.9971, 0.0457], ["Ba", "4c", 0.23, 0.0007, 0.2449], ["Ta", "2a", 0, 0.4328, 0], ["Ta", "2b", 0, 1.0048, 0.5], ["Ta", "4c", 0.0665, 0.9373, 0.7099], ["Ta", "4c", 0.1561, 0.5061, 0.4354], ["Ta", "4c", 0.2153, 0.0034, 0.1452], ["O", "2a", 0, 0.1123, 0], ["O", "4c", 0.0021, 0.5073, 0.597], ["O", "4c", 0.0199, 0.0811, 0.7548], ["O", "4c", 0.0443, 0.5816, 0.9553], ["O", "4c", 0.0584, 0.0555, 0.1124], ["O", "4c", 0.0651, 0.6177, 0.71], ["O", "4c", 0.079, 0.7526, 0.469], ["O", "4c", 0.0792, 0.2569, 0.4687], ["O", "4c", 0.1108, 0.9213, 0.3099], ["O", "4c", 0.124, 0.7936, 0.1781], ["O", "4c", 0.114, 0.0868, 0.6654], ["O", "4c", 0.1276, 0.4516, 0.8223], ["O", "4c", 0.1725, 1.0054, 0.5324], ["O", "4c", 0.1743, 0.2524, 0.1798], ["O", "4c", 0.1788, 0.4113, 0.0181], ["O", "4c", 0.1957, 0.7118, 0.8875], ["O", "4c", 0.2201, 0.2746, 0.4023], ["O", "4c", 0.2185, 0.7413, 0.4032], ["O", "4c", 0.2419, 0.2507, 0.8892], ["O", "4c", 0.2453, 0.9159, 0.7281]], "relaxed_in": "r²SCAN", "before_relaxation": {"source": "a guess, made by putting other elements into another crystal's structure, and relaxing or resizing it with learned potentials", "space_group": "C2", "cell": {"a": 10.735, "b": 6.038, "c": 35.347, "beta": 93.45}, "sites": [["Ba", "4c", 0.0124, 0, 0.5983], ["Ba", "4c", 0.0439, 0.5088, 0.1185], ["Ba", "4c", 0.0597, 0.4981, 0.2233], ["Ba", "4c", 0.1124, 0.0032, 0.8294], ["Ba", "4c", 0.1264, 0.9969, 0.9354], ["Ba", "4c", 0.1327, 0.4956, 0.3318], ["Ba", "4c", 0.1727, 0.4997, 0.5349], ["Ba", "4c", 0.1913, 0.4956, 0.6478], ["Ba", "4c", 0.2027, 0.9995, 0.0445], ["Ba", "4c", 0.2328, 0.0015, 0.2411], ["Ta", "2a", 0, 0.4392, 0], ["Ta", "2b", 0, 0.9973, 0.5], ["Ta", "4c", 0.0692, 0.9414, 0.7094], ["Ta", "4c", 0.1543, 0.5009, 0.433], ["Ta", "4c", 0.2154, 0.0044, 0.1442], ["O", "2a", 0, 0.1187, 0], ["O", "4c", 0.0025, 0.5015, 0.5961], ["O", "4c", 0.0122, 0.0814, 0.7522], ["O", "4c", 0.0456, 0.5881, 0.9556], ["O", "4c", 0.0584, 0.064, 0.1133], ["O", "4c", 0.0633, 0.6226, 0.7117], ["O", "4c", 0.0755, 0.7525, 0.469], ["O", "4c", 0.076, 0.2417, 0.4685], ["O", "4c", 0.0981, 0.9281, 0.3192], ["O", "4c", 0.1234, 0.7985, 0.1782], ["O", "4c", 0.1265, 0.0985, 0.6657], ["O", "4c", 0.1289, 0.4465, 0.8218], ["O", "4c", 0.167, 0.9968, 0.5323], ["O", "4c", 0.179, 0.2528, 0.1806], ["O", "4c", 0.179, 0.4183, 0.0185], ["O", "4c", 0.1921, 0.7124, 0.8868], ["O", "4c", 0.2194, 0.2707, 0.4029], ["O", "4c", 0.2189, 0.7369, 0.4048], ["O", "4c", 0.2451, 0.2529, 0.8894], ["O", "4c", 0.2461, 0.92, 0.7278]]}}, "notes_on_the_results": {"notes": ["Through its 6 to 12 O, each Ba shares faces with 4 to 7 Ba and 0 to 7 Ta, edges with 0 to 5 Ba and 0 to 3 Ta, and corners with 1 to 12 Ba and 0 to 6 Ta. Through its 5 to 6 O, each Ta shares faces with 0 to 8 Ba, edges with 0 to 6 Ba, and corners with 0 to 8 Ba and 0 to 6 Ta (Ta–O–Ta 177 to 180°).", "The relaxed crystal is itself among the listed phases, one built by analogy with a form of Sr₂₀Ta₈O₃₉.", "Its Fermi level lies about 0.8 eV above a gap of about 3.1 eV, with 4 electrons between them for every 134 atoms."]}, "run_times": {"relaxation_and_ground_state": ["The learned potential PET-MAD, first guess at the structure, which DFT may not use (67 atoms): 24 s on 4 vCPUs (Intel Xeon).", "r²SCAN single point, 12 runs: from 36 s (67 atoms, 25 k-points, light settings) to 5.6 min (134 atoms, 18 k-points, spin-polarised, light settings) on 16 vCPUs (AMD EPYC), summing to 31 min.", "r²SCAN single point (134 atoms, 48 k-points, spin-polarised): 7.3 min on 32 vCPUs (AMD EPYC).", "r²SCAN relaxation (67 atoms, 36 k-points, spin-polarised, 11 steps): 8.6 min on 16 vCPUs (AMD EPYC).", "r²SCAN single point with band energies (134 atoms, 48 k-points, bands at 53 k-points, spin-polarised): 14 min on 32 vCPUs (AMD EPYC).", "r²SCAN single point with density of states (134 atoms, 15 k-points, 120-point k-mesh for the density of states, spin-polarised): 16 min on 16 vCPUs (AMD EPYC).", "r²SCAN+SOC single point with density of states (134 atoms, 15 k-points, 120-point k-mesh for the density of states): 8.7 h on 32 vCPUs (AMD EPYC).", "r²SCAN+SOC single point with density of states (134 atoms, 15 k-points, 120-point k-mesh for the density of states): 40 min on 16 vCPUs (AMD EPYC).", "Together these used 315 vCPU-hours."]}}